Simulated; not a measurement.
{"subject": "wurtzite CdSe with Cl on 1.39% of the Se sites (2.4×10²⁰ cm⁻³)", "series": ["Dopants on 1.39% of the Se sites of wurtzite CdSe (2.4×10²⁰ cm⁻³)", "Cl on Se in wurtzite CdSe"], "host": {"name": "wurtzite CdSe", "space_group": "P6_3mc", "conventional_vectors_ang": {"a": [2.158, 3.738, 0.0], "b": [2.158, -3.738, 0.0], "c": [0.0, 0.0, -7.043]}, "about": "Its lattice was relaxed beforehand in our DFT code, with r²SCAN+rVV10.", "conduction_edge_at": "Γ", "valence_edge_at": "Γ"}, "cell": {"about": "One neutral dopant in a periodic cell with the undoped lattice, so the dopants form an ordered array, all of them substitutional, with no pairs, clusters or compensating defects. It doesn't show whether so much can be dissolved, or how much of it would be active in a real sample. In particular, one neutral dopant can't form a negative DX centre by taking another's electron.", "formula": "Cd72Se71Cl", "nearest_dopants_apart_ang": 15.0, "vectors_ang": [[0.0, 14.952, 0.0], [-12.949, 7.476, 0.0], [0.0, 0.0, 21.129]]}, "structure": {"method": "r²SCAN in VASP 6.6.1 (our patched build), on a k-mesh of 3×3×3, through Γ, with our own optimiser. PBEsol first relaxed 6 starts with no symmetry in a cell of 72 atoms: the dopant on its site, with its neighbours moved out or in, with a bond broken in either of two ways, and shaken. r²SCAN then relaxed the lowest few there, each with the symmetry that it nearly had, and the best once more with no symmetry and a bond stretched. The lowest, and up to three others that might be lower at this concentration, were then relaxed in this cell. A form with less symmetry is taken only if it's lower by about 0.03 eV. In r²SCAN, a dopant whose valence differs from the replaced atom's began with a moment, and unless one is given lost it, or was lower without it. A hybrid's own relaxation, which wasn't run, might trap a carrier that this leaves free.", "site": "Se site, beside 4 Cd", "point_group": "3m", "keeps_the_site's_symmetry": true, "dopant's_move_ang": 0.0, "bonds_ang": ["Cd 2.794", "Cd 2.794", "Cd 2.794", "Cd 2.813"], "the_replaced_atom's_bonds_ang": ["Cd 2.641", "Cd 2.641", "Cd 2.641", "Cd 2.646"], "atoms_near_the_dopant_ang": ["Cl 0.000 0.000 0.000", "Cd 0.000 2.638 0.920", "Cd -2.285 -1.319 0.920", "Cd 2.285 -1.319 0.920", "Cd 0.000 0.000 -2.813"]}, "lattice_strain": {"method": "r²SCAN in VASP 6.6.1 (our patched build): the doped cell's stress, less the undoped cell's and corrected for the plane waves' cutoff and the forces left on its atoms, over the host's stiffness. This is the strain that would free the cell, to first order, averaged over the dopant's orientations. It includes the free carriers' own effect. The bands below are at the undoped lattice, and the gap's further change is the undoped host's under this strain, in r²SCAN.", "known_error": "Against measured lattices, for 17 dopants in Si, Ge, diamond, GaAs, GaSb and two oxides, the median error in the strain over the dopants' density was 0.25 Å³, or 9%, with every sign right, which passed our check. In those oxides, Nb's in SrTiO₃ was 1% too large, and Sn's in In₂O₃ 37% too small. It has no layered host.", "mean_linear_strain_percent": 0.092, "by_axis_percent": {"across c": 0.074, "along c": 0.129}, "linear_strain_over_the_dopants'_density_ang3": 3.78, "gap's_further_change_eV": -0.008}, "bands": {"method": "Each method is a self-consistent run in VASP 6.6.1 (our patched build) on the structure above, with a Gaussian smearing of 0.08 eV and no spin–orbit coupling. Our own script unfolds its orbitals by projecting them on the host's Bloch states. A doped cell's band edge is where most of the weight of the host's edge state has gone, so the dopant's own states may lie in the gap beyond it. Where the dopant splits degenerate states, an edge or valley is the mean of those that fold onto one k-point of the cell. Changes are from the same cell with no dopant, and an edge's own shift is against the mean potential at the cores of the host's atoms beyond the dopant's neighbours. A share on an atom is that of the weight within all the atoms' spheres. Carriers count as free where over half of their orbital (or 35%, if that gives a whole number of them) lies on the host's few states nearest the edge, or nearly all on its nearest dozen, and the edge itself holds some. Two filled orbitals that share one such state evenly count as one. The plane waves reach 330 eV, with the PAW files Cd_GW, Cl_GW and Se_GW. The undoped host's Fermi surface for that many carriers comes from fine k-meshes of its primitive cell, in the same method, at 0 K, and gives the rigid bands' values. The unfolded band's shift and slope at one pair of k-points then give the values with the dopant, and those with the same carriers in a uniform background in its place. Those points lie away from the array's Bragg planes, on HSE06's surface for the nearest of 0.5, 1, 2 or 3 carriers in the cell. An ordered array also slows an orbital just by mixing in the host's states that it folds nearby, as a random alloy wouldn't. So the slope is divided by that which the same mixture of up to 14 of the nearest would have in the rigid bands. The Fermi level and the edges keep the array's repulsion between those states, except among nearly level ones, whose mean is taken. The optical mass is ne²/ε₀ωp², with ωp unscreened, so a measured plasma edge lies lower by about √ε∞. It has no enhancement by phonons. None of these functionals has the carriers' dynamical screening, which narrows a real doped crystal's gap, and only the hybrid has part of their exchange. The absorption edge is the lowest vertical transition that the carriers don't block, whether or not it's allowed, with no excitons or band tails. The band that holds no carriers is taken to shift as its edge does. The array folds host states near the conduction edge onto each other, and the dopant's self-consistent potential mixes them. The scattering potential is the root-mean-square matrix element between those that first become nearly level, about 0.56 eV from the edge and 0.30 Å⁻¹ apart, times the cell's volume. Where a second band is nearly level at the same wavevector, the mean includes the element with it too, which may be zero by symmetry. In the Born approximation the rate of scattering between them goes as its square. It isn't a mobility, and says nothing of scattering between other states. It's left out where the dopant mixes them strongly with further levels.", "known_error": "The masses missed our check against measured plasma energies: for 10 pairs of host and dopant, HSE06's median error was 32%, and the meta-GGAs' 19 to 34%. In HSE06, Mo in In₂O₃ got no mass, and counts as a miss. P in Ge was within 1%, Sn in In₂O₃ about 10% too light, C in GaAs 45% too heavy, and Nb in SrTiO₃ 65% too light. Two labs' masses for Al in ZnO themselves differ by a factor of 1.8. The rise of the absorption edge, or of the Fermi level over the valence edge, missed our check: for 10 donors in oxides and GaN, HSE06's was always above the measured one, by a median of 0.24 eV, or 82%, and the meta-GGAs' by 0.23 to 0.29 eV. It had the right order in 39 of the 41 pairs of one lab's samples that differ by over 0.05 eV. The gap's narrowing by carriers missed our check: for Si in β-Ga₂O₃ and Zn in GaAs, HSE06 gave only about 12% of that inferred from measurements, and the meta-GGAs about 5%. In our tests on F in ZnO and Al in Si, a cutoff of 620 eV with finer grids moved the meta-GGAs' change of gap, Fermi level and mass by at most 1%. For Al in 54 atoms of Si, a finer k-mesh moved HSE06's by 3%, 1% and under 1%. The array's shape matters. For 147 dopants in two shapes of cell, scaled to one concentration, r²SCAN's change of gap differed by a median of 0.012 eV (28% of it), and for one in ten by over 0.04 eV, or more than its own size. Between two shapes of cell, for 120 donors and acceptors in r²SCAN, the dopant's effect on the Fermi level differed by a median of 0.006 eV (2% of its depth), and for one in ten by over 0.04 eV (9%). Its effect on the mass differed by under 4% of the mass for nine in ten.", "r²SCAN, a meta-GGA": {"k_mesh": "3×3×3, through Γ", "spin": "It was run without spin.", "outcome": "Each dopant gives 1 free electron to the host's conduction band, or 2.4×10²⁰ cm⁻³.", "undoped_gap_eV": 1.12, "gap_change_eV": -0.013, "conduction_edge": {"shift_eV": -0.037, "weight_kept_percent": 99, "on_the_dopant_percent": 0.4}, "valence_edge": {"shift_eV": -0.025, "weight_kept_percent": 98, "on_the_dopant_percent": 0.1, "split_between": [{"shift_eV": -0.259, "weight_percent": 8}, {"shift_eV": -0.005, "weight_percent": 90}]}, "free_electrons": {"with_the_dopant": {"fermi_level_above_the_conduction_edge_eV": 0.802, "fermi_level_above_the_valence_edge_eV": 1.91, "absorption_edge's_rise_eV": 0.88, "optical_mass_in_electron_masses": 0.263, "unscreened_plasma_energy_eV": 1.13}, "undoped_in_a_uniform_background": {"gap_change_eV": -0.007, "fermi_level_above_the_conduction_edge_eV": 0.815, "absorption_edge's_rise_eV": 0.898, "optical_mass_in_electron_masses": 0.26, "unscreened_plasma_energy_eV": 1.14}, "undoped_with_rigid_bands": {"fermi_level_above_the_conduction_edge_eV": 0.813, "absorption_edge's_rise_eV": 0.903, "optical_mass_in_electron_masses": 0.26, "optical_mass_by_axis": {"across c": 0.269, "along c": 0.242}, "unscreened_plasma_energy_eV": 1.14, "states_at_the_fermi_level_per_eV_cm3": 6.7e+20}, "rigid_bands'_change_with_spin_orbit_coupling": {"fermi_level's_depth_eV": 0.003, "optical_mass_percent": 0}}, "band_at_the_fermi_surface": {"slope_over_the_undoped_band's": 0.99, "with_only_the_seven_nearest_put_down_to_the_array": 0.99, "with_the_array's_own_slowing": 0.98, "weight_kept_percent": 98, "on_the_dopant_percent": 0.7, "mostly_in_its_shell": "s", "on_the_replaced_atom_when_undoped_percent": 0.7}, "scattering_potential_for_electrons_eV_ang3": 120.0}, "TASK, a meta-GGA made for band gaps": {"k_mesh": "3×3×3, through Γ", "spin": "It was run without spin.", "outcome": "Each dopant gives 1 free electron to the host's conduction band, or 2.4×10²⁰ cm⁻³.", "undoped_gap_eV": 2.083, "gap_change_eV": -0.022, "conduction_edge": {"shift_eV": -0.046, "weight_kept_percent": 99, "on_the_dopant_percent": 0.4}, "valence_edge": {"shift_eV": -0.024, "weight_kept_percent": 98, "on_the_dopant_percent": 0.1, "split_between": [{"shift_eV": -0.264, "weight_percent": 8}, {"shift_eV": -0.002, "weight_percent": 90}]}, "free_electrons": {"with_the_dopant": {"fermi_level_above_the_conduction_edge_eV": 0.674, "fermi_level_above_the_valence_edge_eV": 2.735, "absorption_edge's_rise_eV": 0.742, "optical_mass_in_electron_masses": 0.277, "unscreened_plasma_energy_eV": 1.1}, "undoped_in_a_uniform_background": {"gap_change_eV": -0.02, "fermi_level_above_the_conduction_edge_eV": 0.687, "absorption_edge's_rise_eV": 0.756, "optical_mass_in_electron_masses": 0.273, "unscreened_plasma_energy_eV": 1.11}, "undoped_with_rigid_bands": {"fermi_level_above_the_conduction_edge_eV": 0.683, "absorption_edge's_rise_eV": 0.773, "optical_mass_in_electron_masses": 0.274, "optical_mass_by_axis": {"across c": 0.287, "along c": 0.251}, "unscreened_plasma_energy_eV": 1.11, "states_at_the_fermi_level_per_eV_cm3": 7.1e+20}}, "band_at_the_fermi_surface": {"slope_over_the_undoped_band's": 0.99, "with_only_the_seven_nearest_put_down_to_the_array": 0.99, "with_the_array's_own_slowing": 0.98, "weight_kept_percent": 98, "on_the_dopant_percent": 0.6, "mostly_in_its_shell": "s", "on_the_replaced_atom_when_undoped_percent": 0.6}, "scattering_potential_for_electrons_eV_ang3": 150.0}, "LAK, a meta-GGA made for gaps and bonding": {"k_mesh": "3×3×3, through Γ", "spin": "It was run without spin.", "outcome": "Each dopant gives 1 free electron to the host's conduction band, or 2.4×10²⁰ cm⁻³.", "undoped_gap_eV": 1.469, "gap_change_eV": -0.018, "conduction_edge": {"shift_eV": -0.042, "weight_kept_percent": 99, "on_the_dopant_percent": 0.5}, "valence_edge": {"shift_eV": -0.024, "weight_kept_percent": 98, "on_the_dopant_percent": 0.1, "split_between": [{"shift_eV": -0.255, "weight_percent": 8}, {"shift_eV": -0.004, "weight_percent": 90}]}, "free_electrons": {"with_the_dopant": {"fermi_level_above_the_conduction_edge_eV": 0.727, "fermi_level_above_the_valence_edge_eV": 2.178, "absorption_edge's_rise_eV": 0.798, "optical_mass_in_electron_masses": 0.272, "unscreened_plasma_energy_eV": 1.11}, "undoped_in_a_uniform_background": {"gap_change_eV": -0.001, "fermi_level_above_the_conduction_edge_eV": 0.74, "absorption_edge's_rise_eV": 0.828, "optical_mass_in_electron_masses": 0.268, "unscreened_plasma_energy_eV": 1.12}, "undoped_with_rigid_bands": {"fermi_level_above_the_conduction_edge_eV": 0.74, "absorption_edge's_rise_eV": 0.828, "optical_mass_in_electron_masses": 0.268, "optical_mass_by_axis": {"across c": 0.277, "along c": 0.251}, "unscreened_plasma_energy_eV": 1.12, "states_at_the_fermi_level_per_eV_cm3": 6.9e+20}}, "band_at_the_fermi_surface": {"slope_over_the_undoped_band's": 0.99, "with_only_the_seven_nearest_put_down_to_the_array": 0.99, "with_the_array's_own_slowing": 0.98, "weight_kept_percent": 97, "on_the_dopant_percent": 0.8, "mostly_in_its_shell": "s", "on_the_replaced_atom_when_undoped_percent": 0.7}, "scattering_potential_for_electrons_eV_ang3": 170.0}, "no_result": {"HSE06": "It wasn't run in this cell."}, "agreement": "The methods agree on the number of free carriers. At the undoped lattice the gap narrows in r²SCAN, TASK and LAK. Against the rigid bands', the optical mass changes by no more than 8% in r²SCAN, TASK and LAK."}, "run_times": ["PBEsol relaxation of a doped cell in VASP, 6 runs (72 atoms): 318 to 655 s each on 16 vCPUs (AMD EPYC).", "r²SCAN relaxation of a doped cell in VASP, 3 runs (72 to 144 atoms): 1,318 to 6,705 s each on 32 vCPUs (AMD EPYC).", "r²SCAN bands of the doped cell in VASP (144 atoms): 6,075 s on 32 vCPUs (AMD EPYC).", "r²SCAN bands of the undoped cell in VASP (144 atoms): 2,716 s on 32 vCPUs (AMD EPYC).", "r²SCAN bands of the undoped cell with carriers in a uniform background in VASP (144 atoms): 4,305 s on 32 vCPUs (AMD EPYC).", "TASK bands of the doped cell in VASP (144 atoms): 5,146 s on 32 vCPUs (AMD EPYC).", "TASK bands of the undoped cell in VASP (144 atoms): 3,431 s on 32 vCPUs (Intel Xeon).", "TASK bands of the undoped cell with carriers in a uniform background in VASP (144 atoms): 4,316 s on 32 vCPUs (AMD EPYC).", "LAK bands of the doped cell in VASP (144 atoms): 3,466 s on 32 vCPUs (AMD EPYC).", "LAK bands of the undoped cell in VASP (144 atoms): 3,095 s on 32 vCPUs (AMD EPYC).", "LAK bands of the undoped cell with carriers in a uniform background in VASP (144 atoms): 4,805 s on 32 vCPUs (AMD EPYC).", "r²SCAN stress of the doped cell in VASP (144 atoms): 4,903 s on 32 vCPUs (Intel Xeon).", "r²SCAN stress of the undoped cell in VASP (144 atoms): 5,880 s on 32 vCPUs (Intel Xeon)."]}